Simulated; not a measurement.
{"defect": "Al in place of Hf", "place": "5.8 Å from the electrode's outer plane at interface 1, in the amorphous HfO₂", "stack": "amorphous HfO₂ and amorphous SiO₂ between TiN(001) electrodes with 1.7 more O per nm²", "series": ["Al in place of the oxide's cation, in a stack of amorphous HfO₂ and amorphous SiO₂ between TiN(001) electrodes with 1.7 more O per nm², by its depth"], "model": "The clean cell has 311 atoms and an area of 116 Å², with sides of 10.8 and 10.8 Å. It repeats the electrode and the oxide with no vacuum, so it's a shorted capacitor with two interfaces, whose outer planes of metal are 23.0 Å apart. The amorphous HfO₂ lies at interface 1 and reaches 12.2 Å from it, and the amorphous SiO₂ at interface 2. The electrode is 5 atomic planes of rock-salt TiN(001). It has r²SCAN's lattice. The oxide has 2 O atoms beyond its formula for each interface. So thin a glass lies partly in layers along the electrodes. The clean stack has fields of its own, which a charged defect feels: its bands fall towards the boundary between the oxides from both sides, by about 1.2 eV through the SiO₂. The learned potential PET-MAD melted the oxide and cooled it over 19 ps to its bulk's density, with springs that kept the electrode whole, the silica fully bonded and the layers from mixing. r²SCAN took the lowest of 3 such stacks, tried 56 local disturbances on it (none of the last round lowered it by over 0.06 eV), and relaxed its atoms and period. It is one model, and a real interface has many structures. A barrier comes from a straight line through the oxide's inner potentials, extended towards the metal, though in a glass they can bend. ", "method": "Plane-wave PAW DFT, with waves that fade out about a cutoff of 510 eV and end at 561, a shifted 2×2×1 k-mesh and 0.2 eV of Gaussian smearing, extrapolated to none. The meta-GGA r²SCAN and the screened hybrid HSE06 each relaxed all the atoms, and the meta-GGA LAK is a single point on r²SCAN's structures. Each functional's last run had a search for lower electronic states, and a free spin unless a note says otherwise. A hybrid gives the oxide the widest gap of these, and is the least suited to the metal. The learned potential PET-MAD relaxed 27 starts at this site. r²SCAN relaxed 3 of the resulting forms, and then the lowest with its ions moved as for a higher and a lower charge. HSE06 began from r²SCAN's lowest, from any near rival of another charge, and with those moves if a level lay near the Fermi level. Before r²SCAN's lowest form was chosen, another learned potential relaxed 64 distortions of the best so far, and r²SCAN relaxed 3 of the new forms that it gave. The lattice is the clean stack's. Every formation energy includes r²SCAN's step to a 4×4×1 mesh, which is +0.00 eV. The oxide's band edges are its bulk's in the same functional, lined up by the potential at its inner atoms. A glass's lie in the tails of its bands. The cell is neutral, so any charge on the defect comes from the electrodes, whose Fermi level sets it. Every value is for this cell's 8.6 × 10¹³ defects per cm², with no correction to a lone defect. Inside the oxide that density favours smaller charges, lowers a positive defect's levels and raises a negative one's. No value has vibrations or temperature.", "known_errors": "Against 10 measured barriers for electrons, in stacks with stoichiometric interfaces, HSE06 was 1.34 eV off on average (42% of their size), mostly too low. That failed our check, as it did no better between like cases than predicting no change. Against 8 measured barriers for electrons, in stacks with oxidised interfaces, HSE06 was 0.80 eV off on average (25% of their size), mostly too low. That failed our check, as it did no better between like cases than predicting no change. A defect's shift of the barrier had the measured sign in 9 of 9 cases in HSE06, as a median over sites, though 7 of those medians were under 0.1 eV. No formation energy or size of a shift was checked. Where this model's barriers differ from a real gate's, a defect inside the oxide can take another charge there, and its energy differs by about its charge times that. In r²SCAN, doubling the cell's area (at one k-point) lowered the formation energies of charged defects inside the oxide by 0.07 to 0.21 eV in HfO₂ (four cases, averaging 3.5% of their mean size) and by 0.4 to 0.5 eV in SiO₂ (three, 23%). It moved two in amorphous Al₂O₃ by −0.1 and +0.7 eV, the second of which had rebuilt the small cell's glass, and two at an interface by up to 0.06 eV. A harder search, from other random starts, agreed within 0.02 eV in 22 of 23 sampled cases, and lowered one O vacancy in a glass by 1.4 eV (23%). Both used only PET-MAD. Further starts from another learned potential lowered 5 of 50 cases by over 0.1 eV, by a median of 0.4 eV (19%) and up to 4.8, and the method says whether this case had those. No search annealed, so a lower form can still be missed, above all in a glass.", "notes": ["In HSE06 and r²SCAN the bonding also changed over 5 Å from the defect (Hf131–O212), which is particular to this model, and the bands' shifts include that dipole."], "conventions": "A formation energy exchanges atoms with fcc Al and hcp Hf. A solid element has its r²SCAN structure and no spin, and a hybrid's energy for a metal is a doubtful zero. Edges and peaks count from the Fermi level, and the near atoms' places from the defect, with z rising through the oxide from interface 1 to 2. The barrier runs from the Fermi level to the oxide's conduction edge, and HSE06's is for its own relaxed stack. The bands' shift fades towards a far electrode because the two are shorted. A peak is one in the density of Kohn–Sham states on the oxide's atoms near the defect, between −5 and +2.8 eV, and isn't a charge transition level. An orbital of both spins that lay wholly on those atoms would count as two states. The defect's charge state counts from the clean site, and is inferred from the count of electrons, the spin and the electrode's gain of Bader electrons, where those agree. Other charge states are given if they were found within 0.7 eV in r²SCAN, or 0.35 in HSE06. The electrode's gain is a tenth to four fifths of the charge, since the oxide's polarisation offsets part of it, and its outer layer can take part.", "the_site_in_the_clean_stack_in_r²SCAN": [{"atom": "Hf227", "bonds_angstrom": ["O 2.02", "O 2.10", "O 2.11", "O 2.13", "O 2.22", "O 2.30", "O 2.79"], "bader_charge": 2.73}], "formation_energy_eV": {"HSE06": 1.27, "LAK": 0.87}, "inferred_charge_state": {"HSE06": "−1", "LAK": "−1", "r²SCAN": "−1"}, "agreement_of_the_functionals": {"formation_energy": "the same sign in all, with a spread of 0.41 eV, or 36% of its mean size"}, "relaxed_structure": {"HSE06": {"bonds_angstrom": {"Al312": {"O233": 1.75, "O178": 1.82, "O285": 1.83, "O179": 1.83}}, "new_bonds_between_host_atoms_angstrom": {"Hf131–O212": 2.41, "Hf136–O194": 2.08, "Hf136–O197": 2.54, "O154–Hf218": 2.1, "O179–Hf199": 2.25, "O193–Hf226": 2.15}, "broken_bonds_angstrom": {"N111–Hf199": 3.12, "Hf136–O142": 3.53, "Hf136–O179": 3.35, "O145–Hf235": 2.92, "O189–Hf218": 2.94, "O209–Hf218": 3.05}, "largest_move_of_a_host_atom_angstrom": {"within 5 Å": 1.03, "beyond": 0.53}, "near_atoms_angstrom": {"Al312": [0.0, 0.0, 0.0], "O233": [-0.65, -0.01, -1.63], "O178": [1.06, 1.26, 0.77], "O285": [-1.47, -0.55, 0.94], "O179": [1.31, -1.13, -0.6], "Hf199": [0.44, -1.48, -2.64], "O203": [2.17, 1.67, -1.43], "O141": [-0.58, 2.95, -0.82], "O154": [1.38, -0.29, 2.85], "O161": [0.12, -2.92, 1.37], "Hf137": [3.09, -0.17, -1.05], "Hf163": [-2.35, 0.65, 2.45], "Hf204": [1.44, 3.2, -0.22], "O158": [-0.41, -3.12, -1.64], "O166": [-3.2, 0.53, -1.5], "O193": [-0.75, 2.03, 2.91], "Hf218": [2.65, 1.25, 2.19]}}, "r²SCAN": {"bonds_angstrom": {"Al312": {"O233": 1.77, "O285": 1.82, "O179": 1.83, "O178": 1.84}}, "new_bonds_between_host_atoms_angstrom": {"Hf131–O212": 2.45, "O154–Hf218": 2.11, "O193–Hf226": 2.14}, "broken_bonds_angstrom": {"Hf136–O142": 3.3, "O189–Hf218": 2.89, "O209–Hf218": 2.98}, "largest_move_of_a_host_atom_angstrom": {"within 5 Å": 1.06, "beyond": 0.46}}, "r²SCAN's other form, which is the lowest in LAK": {"bonds_angstrom": {"Al312": {"O233": 1.75, "O178": 1.81, "O285": 1.83, "O179": 1.84}}, "new_bonds_between_host_atoms_angstrom": {"Hf131–O212": 2.4, "Hf136–O197": 2.51, "O154–Hf218": 2.12, "O179–Hf199": 2.26, "O193–Hf226": 2.15}, "broken_bonds_angstrom": {"N111–Hf199": 3.11, "Hf136–O142": 3.6, "Hf136–O179": 3.31, "O145–Hf235": 2.89, "O189–Hf218": 2.92, "O209–Hf218": 2.99}, "largest_move_of_a_host_atom_angstrom": {"within 5 Å": 0.99, "beyond": 0.56}}}, "other_minima_without_the_electronic_search": {"HSE06": [{"eV_higher": 0.49, "bonded_to": "four O"}], "r²SCAN": [{"eV_higher": 0.05, "bonded_to": "four O"}, {"eV_higher": 0.47, "bonded_to": "four O"}, {"eV_higher": 0.64, "bonded_to": "four O"}, {"eV_higher": 0.72, "bonded_to": "five O"}]}, "electrons": {"HSE06": {"oxide_edges_nearest_the_defect_in_the_clean_stack_eV": {"valence": -4.27}, "those_edges_as_the_layer_of_defects_shifts_them_eV": {"valence": -4.11, "conduction": 1.45}, "peaks_that_it_adds_in_that_gap": "none found", "bader_electrons_gained_by_the_electrode": -0.51, "bader_charges": {"Al312": 2.57, "O233": -1.48, "O178": -1.5, "O285": -1.52, "O179": -1.51}, "their_changes_from_the_clean_stack": {"O233": -0.12, "O178": -0.15, "O285": -0.15, "O179": -0.13}, "spin_on_the_near_atoms_muB": 0.0, "shift_of_the_oxide's_bands_eV_by_distance_from_that_interface": {"5 Å": 0.16, "9 Å": -0.01, "12 Å": 0.09, "15 Å": 0.0, "19 Å": -0.01}}, "LAK": {"oxide_edges_nearest_the_defect_in_the_clean_stack_eV": {"valence": -3.62}, "those_edges_as_the_layer_of_defects_shifts_them_eV": {"valence": -3.46, "conduction": 1.12}, "peaks_that_it_adds_in_that_gap": "none found", "bader_electrons_gained_by_the_electrode": -0.51, "bader_charges": {"Al312": 2.58, "O233": -1.49, "O178": -1.5, "O285": -1.53, "O179": -1.51}, "their_changes_from_the_clean_stack": {"O233": -0.13, "O178": -0.16, "O285": -0.15, "O179": -0.14}, "spin_on_the_near_atoms_muB": 0.0, "shift_of_the_oxide's_bands_eV_by_distance_from_that_interface": {"5 Å": 0.15, "9 Å": 0.02, "12 Å": 0.12, "15 Å": 0.04, "19 Å": 0.01}}, "r²SCAN": {"oxide_edges_nearest_the_defect_in_the_clean_stack_eV": {"valence": -3.48}, "those_edges_as_the_layer_of_defects_shifts_them_eV": {"valence": -3.14, "conduction": 1.3}, "peaks_that_it_adds_in_that_gap": "none found", "bader_electrons_gained_by_the_electrode": -0.41, "bader_charges": {"Al312": 2.57, "O233": -1.49, "O285": -1.51, "O179": -1.5, "O178": -1.46}, "their_changes_from_the_clean_stack": {"O233": -0.16, "O285": -0.16, "O179": -0.15, "O178": -0.15}, "spin_on_the_near_atoms_muB": 0.0, "shift_of_the_oxide's_bands_eV_by_distance_from_that_interface": {"5 Å": 0.32, "9 Å": 0.3, "12 Å": 0.4, "15 Å": 0.27, "19 Å": 0.1}}}, "run_times": ["search of the defect's forms with the learned potential PET-MAD (311 atoms): 765 s on 16 vCPUs (AMD EPYC).", "relaxation with r²SCAN, 2 runs (311 atoms): 142 to 787 s each on 16 vCPUs (AMD EPYC, Intel Xeon 6975P-C).", "single point with r²SCAN, 6 runs (311 atoms): 472 to 5,421 s each on 32 vCPUs (AMD EPYC, AMD EPYC 9755, Intel Xeon).", "relaxation with r²SCAN, 5 runs (311 atoms): 33 to 42 s each on one H100.", "relaxations with a learned potential, and not DFT (311 atoms): 12 s on one shared H100.", "relaxation with r²SCAN, 3 runs (311 atoms): 1,032 to 1,511 s each on 32 vCPUs (AMD EPYC, AMD EPYC 9755).", "single point with HSE06, 3 runs (311 atoms): 287 to 339 s each on one H100.", "relaxation with HSE06 (311 atoms): 56 s on one H100.", "single point with HSE06 (311 atoms): 262 s on one H200.", "relaxation with HSE06, 3 runs (311 atoms): 1,631 to 2,052 s each on 60 vCPUs (AMD EPYC).", "relaxation with HSE06 (311 atoms): 1,907 s on 32 vCPUs (AMD EPYC).", "single point with LAK, 4 runs (311 atoms): 738 to 2,764 s each on 32 vCPUs (AMD EPYC, AMD EPYC 9755)."]}